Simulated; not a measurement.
{"formula": "YPd7Au4", "space_group": "P-1", "property": "electric field gradients and quadrupole couplings", "method": {"name": "r²SCAN", "program": "dft", "known_error": "In our tests on 74 crystals, 83 quadrupole couplings of various elements lay typically 10% from the measured ones, and within 25% four times in five, though small ones can be far off."}, "notes": ["Spin–orbit coupling is left out, which can move the gradients at and beside Au. In our tests it moved some heavy elements' by next to nothing, and Bi's in Bi₂Se₃ by over half."], "caution": "Some of these results are doubtful; see the notes after them.", "values": {"sites": null}, "structure": {"cell": {"a": 4.952, "b": 5.708, "c": 7.612, "alpha": 101.85, "beta": 109.25, "gamma": 90.32}, "sites": [["Y", "1a", 0, 0, 0], ["Pd", "1c", 0, 0.5, 0], ["Pd", "2i", 0.0004, 0.669, 0.6685], ["Pd", "2i", 0.496, 0.9191, 0.6676], ["Pd", "2i", 0.4996, 0.7456, 0.9998], ["Au", "2i", 0.0036, 0.1727, 0.6638], ["Au", "2i", 0.4947, 0.5774, 0.3298]], "relaxed_in": "r²SCAN", "starting_structure": "a calculated one from the Alexandria database"}, "ground_state": {"method": "r²SCAN", "program": "dft", "energy_above_hull_meV_per_atom": 13, "magnetic_order": "none"}, "notes_on_the_results": {"notes": ["The gradients are for atoms at rest. Vzz is the tensor's principal value of largest size, in 10²¹ V/m², and η its asymmetry. C_Q is the size of eQVzz/h, for ¹⁹⁷Au, which has spin 3/2 and Q = +547 mb (Stone, IAEA, INDC(NDS)-0833, 2021). A site's number counts its element's sites in the structure's order. None is given as a value, since a gradient at Au didn't settle.", "At Au1, Vzz = +10.2 along its bonds to Pd and Y and η = 0.27, so ¹⁹⁷Au has C_Q = 135 MHz and its NQR line at 68.1 MHz. A coarser mesh of k-points changes it by 5%.", "The gradient at Au2 didn't settle, since its Vzz of about −1.45 changes by 0.55 on a coarser mesh of k-points.", "By Löwdin's projections, Au1's d orbitals hold 9.71 electrons, and dxy + dx²−y² − (dxz + dyz)/2 − dz² is +0.03, with z along the axis of Vzz. These counts move charge from anions to cations, so they compare only between sites with like neighbours, and to about 0.03 electron. A positive imbalance makes Vzz more positive, but uneven p orbitals, which aren't counted, often outweigh it.", "Vzz at other sites: Y −1.94, Pd1 +12.8, Pd2 +4.60, Pd3 +4.79, Pd4 +5.62.", "At another element's site that isn't called unsure, a coarser mesh of k-points may change the gradient by up to a quarter, or by 0.04 × 10²¹ V/m² where it is small."]}, "run_times": {"this_property": ["r²SCAN single point with electric field gradients, 2 runs (12 atoms, 800 eV cutoff): 77 s (480 k-points) and 2.2 min (1,056 k-points) on 16 vCPUs (AMD EPYC).", "r²SCAN single point (12 atoms, 480 k-points): 41 s on 16 vCPUs (AMD EPYC).", "Together these used 66 vCPU-minutes."]}}